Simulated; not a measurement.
{"formula": "BaHfF6", "space_group": "R-3m", "property": "elastic stiffness", "method": {"name": "r²SCAN, from the stresses under strains of about 1% with the atoms relaxed, at 0 K", "program": "dft", "known_error": "In our tests of r²SCAN on semiconductors and insulators without moments, the bulk modulus was typically 6% from the measured one (167 crystals), and the shear modulus 4%, mostly too high (57)."}, "notes": ["The constants are the independent ones, in Voigt's notation, with x along a and y in the plane of a and b.", "The first three moduli are a polycrystal's, as Hill's means of Reuss's and Voigt's bounds, and they give the sound speeds and the Debye temperature. The hydrostatic bulk modulus is a single crystal's, in the limit of zero pressure. The minimum conductivity is Cahill's estimate of what vibrations alone would carry in the same solid fully disordered, at high temperature, and isn't the crystal's.", "An elastically stable crystal can still have unstable vibrations.", "The values leave out spin–orbit coupling.", "The remaining notes are on the crystal's structure and ground state.", "The gap of a halide in r²SCAN is typically 25 to 35% too narrow, by our tests."], "structure": {"cell": {"a": 7.537, "c": 7.525}, "sites": [["Ba", "3a", 0, 0, 0], ["Hf", "3b", 0, 0, 0.5], ["F", "18h", 0.1204, 0.8796, 0.6643]], "relaxed_in": "r²SCAN", "starting_structure": "a calculated one from the Alexandria database"}, "values": {"bulk_modulus_GPa": 56.0, "shear_modulus_GPa": 24.6, "young_modulus_GPa": 64.3, "poisson_ratio": 0.31, "elastically_stable": true, "elastic_constants_GPa": {"C11": 101, "C12": 46.2, "C13": 25.5, "C33": 107, "C44": 16.6, "C14": -2.7}, "density_g_per_cm3": 5.78, "hydrostatic_bulk_modulus_GPa": 55.9, "bulk_modulus_bounds_GPa": [55.9, 56.1], "shear_modulus_bounds_GPa": [22.8, 26.4], "universal_anisotropy_index": 0.79, "bulk_over_shear_modulus": 2.28, "young_moduli_along_x_y_z_GPa": [77.6, 77.6, 98.6], "linear_compressibilities_along_x_y_z_per_TPa": [5.63, 5.63, 6.64], "longitudinal_sound_speed_km_per_s": 3.92, "transverse_sound_speed_km_per_s": 2.06, "mean_sound_speed_km_per_s": 2.3, "debye_temperature_K": 276, "minimum_lattice_thermal_conductivity_W_per_m_K": 0.72}, "ground_state": {"method": "r²SCAN", "program": "dft", "energy_above_hull_meV_per_atom": 36, "magnetic_order": "none"}, "notes_on_the_results": {"notes": ["The remaining notes are on the crystal's structure and ground state.", "The crystal lies 36 meV per atom above another structure of this formula, one built by analogy with a form of BaZrF₆, in space group P2_1/c."]}, "run_times": {"this_property": ["r²SCAN relaxation in a fixed cell for the elastic constants, 4 runs (8 atoms, 160 k-points): from 7 s to 12 s (both of those: 4 steps) on 16 vCPUs, summing to 37 s."]}}